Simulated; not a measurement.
{"formula": "NaP5", "space_group": "Pnma", "property": "Bader charges", "method": {"name": "r²SCAN, with Bader's analysis of the density", "program": "our DFT code", "known_error": "In our tests on over 100 crystals, our DFT code's and VASP's mean charges of an element differed by 0.01 e in the median, and by about 0.3 e at most, in perchlorates, where our DFT code's match a calculation with all the electrons."}, "notes": ["Sites are numbered by element in the order of the structure's list, and are given only where an element's atoms differ by 0.05 e or more.", "A Bader charge is not an oxidation state: in a salt it's usually smaller, and in an alloy it also counts how the atoms share the space.", "Our own script averages the atoms' charges, and gives any maximum of the density on a bond between two like atoms of a non-metal or metalloid to those atoms.", "The remaining notes are on the crystal's structure and ground state.", "The measured crystal that matches it was made under high pressure, and may be only metastable at normal pressure.", "The gap in r²SCAN is typically 20 to 30% too narrow, by our tests."], "structure": {"cell": {"a": 10.988, "b": 6.54, "c": 7.042}, "sites": [["Na", "4c", 0.0745, 0.25, 0.0948], ["P", "4c", 0.1898, 0.25, 0.479], ["P", "4c", 0.3136, 0.25, 0.9336], ["P", "4c", 0.36, 0.25, 0.6329], ["P", "8d", 0.0827, 0.513, 0.5919]], "relaxed_in": "r²SCAN", "starting_structure": "a measured one from the Crystallography Open Database"}, "values": {"mean_charges_e": {"Na": 0.86, "P": -0.17}, "charges_of_unlike_sites_e": {"P1": -0.12, "P2": -0.14, "P3": -0.39, "P4": -0.1}, "mean_basin_volumes_Å3": {"Na": 10.1, "P": 23.3}}, "ground_state": {"method": "r²SCAN", "program": "our DFT code", "energy_above_hull_meV_per_atom": 10, "magnetic_order": "none"}, "run_times": {"this_property": ["Our DFT code, r²SCAN single point with Bader charges (24 atoms, 72 k-points): 37 s on 4 vCPUs (AMD EPYC)."]}}